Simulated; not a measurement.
{"formula": "Cu2MgSiS4", "space_group": "Pmn2_1", "property": "point defect", "of": {"defect": "Er on Cu's site"}, "method": {"name": "HSE06 supercell at one k-point, with the atoms held where r²SCAN left them after a search in PBEsol, and corrected for its size, with the 4f electrons of Er held in the core, as many as Er³⁺ has", "program": "VASP 6.6.1, with our DFT code for the band gap and the permittivities, and pydefect 0.10.1 for the correction", "known_error": "This sort of defect wasn't checked systematically, but donors' levels deeper than 0.1 eV were 0.3 eV from measured ones on average, and anion vacancies' 0.5 eV; any level at which the 4f shell of Er gains or loses an electron is missing, and so is any charge that needs one."}, "notes": ["Charges from +2 to −4 were calculated, in a supercell of 64 atoms whose images lie 11.7 Å apart. There, at one mean-value k-point, away from Γ, VASP relaxed 28 defect structures with PBEsol, and then, with r²SCAN, the best at each charge that the defect held. A relaxation stops, often at its first step in the second functional, once it is predicted to gain under 4 meV more in the first or 8 meV in the second, and that gain is counted. One that runs out of steps may have up to 50 meV left. The size correction (after Kumagai and Oba) uses a static permittivity of 7.8 to 8.3 by axis.", "VASP then ran HSE06 on six of the defect's structures and on the perfect cell, with the atoms held. Those are the states that were stable in r²SCAN or might become so, and the hybrid hasn't tested any other charge. The valence-band top is the perfect cell's highest level, moved by r²SCAN's step from its k-point to the true top, and the gap of 3.1 eV is HSE06's by our DFT code.", "Only the nearest neighbours are listed, so longer bonds may be left out.", "The remaining notes are on the crystal's structure and ground state.", "r²SCAN puts Cu's and Ag's filled d levels too high, so such a compound's gap is typically 0.6 to 1.1 eV too narrow, and can close."], "caution": "Some of these results are doubtful; see the notes after them.", "structure": {"cell": {"a": 7.543, "b": 6.406, "c": 6.17}, "sites": [["Cu", "4b", 0.2479, 0.1766, 0], ["Mg", "2a", 0, 0.3439, 0.4897], ["Si", "2a", 0, 0.678, 0.9919], ["S", "2a", 0, 0.3587, 0.889], ["S", "2a", 0, 0.6953, 0.3389], ["S", "4b", 0.2284, 0.8379, 0.8691]], "relaxed_in": "r²SCAN", "starting_structure": "a measured one from the Crystallography Open Database"}, "values": {"host_band_gap_eV": 3.06, "stable_charges": [2, 0, -2], "transition_levels": [{"charges": "+2/0", "above_valence_band_eV": 1.67, "below_conduction_band_eV": 1.39}, {"charges": "0/-2", "above_valence_band_eV": 2.57, "below_conduction_band_eV": 0.49}]}, "ground_state": {"method": "r²SCAN", "program": "our DFT code", "energy_above_hull_meV_per_atom": 2, "magnetic_order": "none"}, "notes_on_the_results": {"notes": ["As the Fermi level rises through the gap, the defect's charge goes from +2 to 0, then −2. (+2/0) lies 1.67 eV above the valence-band top and 1.39 eV below the conduction-band bottom. It takes more than one electron at once (negative U), and there the charge +1 lies 0.12 eV higher. (0/−2) lies 2.57 eV above the valence-band top and 0.49 eV below the conduction-band bottom. It takes more than one electron at once (negative U), and there the charge −1 lies 0.18 eV higher.", "Counting from the valence-band top, the study from r²SCAN's energies, in the same gap, has (+2/0) at 1.72 eV; (0/−2) at 2.60 eV.", "At a charge of +2, it has 4 S at 2.56 to 2.67 Å, where Cu had 4 S at 2.29 to 2.32 Å, and lies 0.4 Å off the site. At a charge of 0, it has 4 S at 2.41 to 2.80 Å and 1 Si at 2.87 Å, where Cu had 4 S at 2.29 to 2.32 Å, and lies 0.7 Å off the site, and one S atom has moved 1.1 Å away from the defect's site. At a charge of −2, it has 4 S at 2.42 to 2.73 Å and 2 Si at 2.79 to 2.87 Å, where Cu had 4 S at 2.29 to 2.32 Å, and lies 0.5 Å off the site, and one Si atom has moved 1.3 Å towards the defect's site.", "At a charge of −4 at least one starting structure didn't settle, or rearranged the whole cell, and is left out. The 4f electrons of Er are held in the core, so any band edge, level or trapping that they would bring is left out.", "HSE06 often makes so wide a gap too narrow, by a few tenths of an eV or, in the widest, by over 2 eV, so levels may lie further from one edge or both than is given, and one just inside the true gap may be missed."]}, "run_times": {"this_property": ["Our DFT code, r²SCAN single point (16 atoms, 36 k-points): 9 s on 4 vCPUs (AMD EPYC).", "Our DFT code, HSE06 single point with band energies (16 atoms, 36 k-points, bands at 3 k-points): 84 s on 16 vCPUs (AMD EPYC).", "Our DFT code, r²SCAN single point with band energies (16 atoms, 64 k-points, bands at 4 k-points): 11 s on 4 vCPUs (AMD EPYC).", "Our DFT code, r²SCAN DFPT Γ-point phonons, permittivity and Born charges with their ground state (16 atoms, 54 k-points, further k-points of its own for the field's response): 63 s on 16 vCPUs (AMD EPYC).", "pydefect, finite-size charge corrections, 33 runs: 1 to 4 s each on 4 vCPUs, summing to 84 s.", "Its runs, timed or not, include those on the perfect crystal, and the semilocal search for the defect's structures."]}}